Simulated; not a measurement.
{"formula": "YMg3Zn4", "space_group": "P4/mmm", "property": "barrier to an atom's migration", "of": {"atom": "Zn", "mechanism": "vacancy", "path": "the easiest"}, "method": {"name": "a search for hops in the learned potential PET-MAD, which gave no path to be calculated in r²SCAN", "program": "UPET 0.3.1 and ASE 3.30", "known_error": "For vacancies in eight pure metals in our tests, plain r²SCAN missed measured barriers by 0.12 eV on average."}, "notes": ["Within one search, any second potential only recalculates the energies, with no atom moved, and its figures aren't given here."], "structure": {"cell": {"a": 4.619, "c": 6.996}, "sites": [["Y", "1a", 0, 0, 0], ["Mg", "1b", 0, 0, 0.5], ["Mg", "1c", 0.5, 0.5, 0], ["Mg", "1d", 0.5, 0.5, 0.5], ["Zn", "4i", 0, 0.5, 0.2661]], "relaxed_in": "r²SCAN", "starting_structure": "a calculated one from the Alexandria database"}, "values": {"barrier_eV": null}, "ground_state": {"method": "r²SCAN", "program": "dft", "energy_above_hull_meV_per_atom": 56, "magnetic_order": "none"}, "notes_on_the_results": {"notes": ["No barrier is given, since the perfect crystal is unstable in the learned potential PET-MAD: relaxed from small random shifts, its atoms end up to 0.5 Å from their sites, and its energy falls by 21 meV per atom, which is too far for the search to follow hops between those sites. That rests on structures that the potential relaxed and DFT didn't."]}, "run_times": {"this_property": ["The learned potential PET-MAD, relaxations and nudged elastic bands for a vacancy's hops, unfinished (63 atoms): 18 s on 16 vCPUs (Intel Xeon)."]}}